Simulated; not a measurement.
{"formula": "VCrPd14", "space_group": "P4/mmm", "property": "electric field gradients and quadrupole couplings", "method": {"name": "r²SCAN", "program": "our DFT code", "known_error": "In our tests on 74 crystals, none a known magnet or with a U, 83 quadrupole couplings lay typically 10% from the measured ones, but small ones can be far off, and in four salts with nearly degenerate d orbitals Fe's Mössbauer splittings were mostly 1.6 to 3 times too large."}, "notes": ["The gradients are for atoms at rest. Vzz is the tensor's principal value of largest size. A coupling is the size of eQVzz/h, for the isotope's tabulated quadrupole moment Q (Stone, IAEA, INDC(NDS)-0833, 2021). A site's number counts its element's sites in the structure's order.", "The gradients are those of the magnetic state, whose order, uneven filling of the orbitals or slight distortion can give a site a gradient or an asymmetry that the structure's symmetry forbids. Where it makes a site's atoms differ, the largest is given. An NQR line leaves out the hyperfine field of that order, which would split it.", "The remaining notes are on the crystal's structure and ground state.", "r²SCAN puts the magnetic metals Cr, Fe and Co too low in energy beside many of their compounds, so one that has been made can seem unstable, most of all where that element is among its competing phases.", "r²SCAN can give a metal moments that are too large, or that the real one lacks, and can choose the wrong order."], "caution": "Some of these results are doubtful; see the notes after them.", "values": {"sites": {"V": {"Vzz_1e21_V_per_m2": -0.82, "asymmetry": 0.0, "Vzz_axis": "along c", "isotope": "51V", "quadrupole_coupling_size_MHz": 1.03, "highest_NQR_line_MHz": 0.22}, "Cr": {"Vzz_1e21_V_per_m2": 1.47, "asymmetry": 0.0, "isotope": "53Cr", "quadrupole_coupling_size_MHz": 5.32, "highest_NQR_line_MHz": 2.66}, "Pd1": {"Vzz_1e21_V_per_m2": -3.27, "asymmetry": 0.0, "isotope": "105Pd", "quadrupole_coupling_size_MHz": 52.2, "highest_NQR_line_MHz": 15.7}, "Pd2": {"Vzz_1e21_V_per_m2": -3.33, "asymmetry": 0.0, "isotope": "105Pd", "quadrupole_coupling_size_MHz": 53.1, "highest_NQR_line_MHz": 15.9}, "Pd3": {"Vzz_1e21_V_per_m2": -0.69, "asymmetry": 0.15, "isotope": "105Pd", "quadrupole_coupling_size_MHz": 11.0, "highest_NQR_line_MHz": 3.27}, "Pd4": {"Vzz_1e21_V_per_m2": -4.41, "asymmetry": 0.89, "isotope": "105Pd", "quadrupole_coupling_size_MHz": 70.3, "highest_NQR_line_MHz": 18.9}, "Pd5": {"Vzz_1e21_V_per_m2": 2.23, "asymmetry": 0.81, "isotope": "105Pd", "quadrupole_coupling_size_MHz": 35.6, "highest_NQR_line_MHz": 9.7}}}, "structure": {"cell": {"a": 5.493, "c": 7.817}, "sites": [["V", "1a", 0, 0, 0], ["Cr", "1c", 0.5, 0.5, 0], ["Pd", "1b", 0, 0, 0.5], ["Pd", "1d", 0.5, 0.5, 0.5], ["Pd", "2e", 0, 0.5, 0.5], ["Pd", "2f", 0, 0.5, 0], ["Pd", "8r", 0.2486, 0.2486, 0.2425]], "relaxed_in": "r²SCAN", "starting_structure": "a calculated one from the Alexandria database"}, "ground_state": {"method": "r²SCAN", "program": "our DFT code", "energy_above_hull_meV_per_atom": 11, "magnetic_order": "antiferromagnetic"}, "notes_on_the_results": {"notes": ["By Löwdin's projections, V's d orbitals hold 3.64 electrons, and dxy + dx²−y² − (dxz + dyz)/2 − dz² is −0.03, with z along the axis of Vzz. These counts move charge from anions to cations, so they compare only between sites with like neighbours, and to about 0.03 electron. A positive imbalance makes Vzz more positive, but uneven p orbitals, which aren't counted, often outweigh it.", "The gradient at Pd1, Pd2, Pd3, Pd4 and Pd5 is what is left of large parts that cancel. In our repeats of gradients over 0.3 × 10²¹ V/m² that passed our other checks, our DFT code's and VASP's sizes differed by over a quarter at 3 of 36 sites of Pd and 12 of 55 of Pt.", "At Cr, Pd1, Pd2, Pd3, Pd4 and Pd5, a coarser mesh of k-points may change the gradient by up to a quarter, or by 0.04 × 10²¹ V/m² where it is small.", "Where the asymmetry is near 1, Vzz's sign and axis say little."]}, "run_times": {"this_property": ["Our DFT code, r²SCAN single point with electric field gradients, 2 runs (32 atoms, spin-polarised): 74 s (256 k-points) and 93 s (128 k-points) on 16 vCPUs.", "Our DFT code, r²SCAN single point (32 atoms, 432 k-points, spin-polarised): 2.7 min on 16 vCPUs (AMD EPYC).", "Together these used 88 vCPU-minutes."]}}